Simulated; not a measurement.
{"formula": "Pd2As", "space_group": "Amm2", "property": "optical response and colour of a metal", "method": {"name": "r²SCAN", "program": "dft", "known_error": "In our tests on 21 metals, its reflectance near 633 nm missed the measured one by 4 percentage points in the median, but by 19 to 28 in copper, TiN and AuAl₂, and in an earlier test by 38 in VN."}, "notes": ["The spectrum is that of independent particles, without local fields or spin–orbit coupling. The free electrons' damping isn't calculated, but taken as 0.1 eV. The transitions between bands are smeared by 0.1 eV, and their lifetimes, which would smooth peaks and dips, are left out.", "A reflectance is a flat surface's at normal incidence, and the colour is that of its mirror reflection in daylight. They and ε are means over polarisations. The film is free-standing and has that mean ε, and the sunlight is AM1.5G. The sphere is far smaller than the wavelength, and a value for a range is a mean over photon energy. The dip is the lowest clear local minimum from 390 to 750 nm, and its place is only rough.", "The lowest plasmon is taken as the first energy at which ε₁ rises through zero with an ε₂ under 2, or under 5 if that zero is sharp. The strongest peak of energy loss can lie far higher. Over 8 eV ε₁ often grazes zero, so the plasmon can be many eV wide, and another zero could have counted. Its energy hasn't been tested against measurement."], "caution": "The crystal's structure or ground state is in some doubt; see the notes after the results.", "values": {"unscreened_plasma_energy_of_free_electrons_eV": 5.17, "least_unscreened_plasma_energy_over_polarisations_eV": 4.34, "polarisation_of_plasmon_and_onset": "along c", "lowest_plasmon_eV": 16.76, "interband_onset_eV": null, "reflectance_percent": {"450 nm": 45, "550 nm": 51, "633 nm": 59, "650 nm": 61}, "permittivity_at_633_nm": {"ε1": -6.0, "ε2": 18}, "dip_in_reflectance": {"wavelength_nm": 460, "reflectance_percent": 45}, "interband_ε2": {"0.5 eV": 31, "0.75 eV": 25, "1 eV": 29, "1.25 eV": 29, "1.5 eV": 29, "2 eV": 17, "3 eV": 14, "5 eV": 7.7}, "plasmonic_quality_−ε1/ε2_at_633_nm": 0.34, "colour_CIELAB": {"L*": 77, "a*": 4, "b*": 6, "C*": 7}, "sunlight_absorbed_by_an_opaque_piece_percent": 41, "daylight_through_a_10_nm_film_percent": 29, "width_of_hyperbolic_range_eV": 0.0, "absorption_of_a_small_sphere_in_water_um2_per_um3": {"400 to 700 nm": 17, "700 to 1350 nm": 5.0}, "mean_interband_ε2_from_800_to_2500_nm": 28}, "structure": {"cell": {"a": 3.072, "b": 3.812, "c": 8.155}, "sites": [["Pd", "2a", 0, 0, 0], ["Pd", "2b", 0.5, 0, 0.3047], ["As", "2a", 0, 0, 0.6959]], "relaxed_in": "r²SCAN", "starting_structure": "a calculated one from the Alexandria database"}, "ground_state": {"method": "r²SCAN", "program": "dft", "energy_above_hull_meV_per_atom": 62, "magnetic_order": "none"}, "notes_on_the_results": {"notes": ["The free electrons' plasma energy is 5.17 eV (4.3 along a, 5.1 along b and 5.9 along c). The plasmon is given for light polarised along c, where the crystal conducts best. That polarisation's ε₁ first rises through zero at 2.50 eV, but with an ε₂ of 12 that is too damped to count as a plasmon. The lowest zero that is sharp, or has little loss, is the plasmon at 16.76 eV.", "Up to 8 eV, the mean ε₂ of the transitions between bands has local peaks of 32 at 0.5 eV and 29 at 1.3 eV. For light polarised along c, the ε₂ of the transitions between bands is already over 1 at 0.3 eV, the lowest energy that is looked at, so no onset is given. A clear window, in which it stays under 1 just above the plasmon, is looked for only where the plasmon lies under 5 eV.", "At 633 nm, depending on the polarisation, it reflects 60% along a, 61% along b and 56% along c, a contrast of 5 points.", "The absorption of a small sphere of it in water has no strong, clear peak between 0.5 and 5 eV, but rises to 57 μm² per μm³ by 5 eV. The sphere's plasmon needs ε₁ near −3.5 and a small ε₂.", "From 2.39 eV to 3.23 eV, ε₁ is negative for one polarisation and positive for another, and that is the widest of several such stretches. But to count as hyperbolic it has to be larger in size than ε₂ in both, and no such range is 0.05 eV wide. Within that stretch it comes nearest at 2.99 eV, where ε is −3.6 + 11i along a, 2.7 + 17i along b and 4.7 + 15i along c.", "The remaining notes are on the crystal's structure and ground state.", "Another structure of this formula, a measured one (COD 9012381) in space group Cmc2_1, lies 60 meV per atom below the crystal."]}, "run_times": {"this_property": ["r²SCAN single point with independent-particle optics (3 atoms, 1,280 k-points, 640-point k-mesh for the optics, 52 bands, k·p interpolation between the k-points): 73 s on 4 vCPUs (Intel Xeon)."]}}